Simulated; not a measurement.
{"material": "amorphous Zr₅₀Bi₄₀Nb₁₀ oxide", "nominal_atomic_percent": {"Bi": 14.04, "Nb": 3.51, "O": 64.91, "Zr": 17.54}, "how_its_cells_were_made": "The learned potential PET-MAD-S 1.6 cooled 6 melts of about 101 atoms (starting temperature 3600 to 4400 K) at 80 to 97 K/ps, with its pressure corrected to DFT's, to 45% of their starting temperature, and then to 300 K in a few ps. VASP, in r²SCAN+rVV10 without spin, then relaxed each glass's atoms and volume at 0 K. Springs kept the hot anions from pairing. So fast a quench leaves more disorder than a real glass has, and the composition may really crystallise or unmix.", "cell": "Number 4 of 6. One cell's values scatter about the glass's.", "atoms_in_the_cell": {"Bi": 13, "Nb": 3, "O": 63, "Zr": 18}, "structure": {"method": "A learned potential's quench, last relaxed in r²SCAN+rVV10 by our DFT code.", "cubic_cell_side_angstrom": 11.154, "positions_angstrom": {"Bi": [[0.95, 10.03, 7.28], [6.1, 3.11, 6.25], [6.44, 9.17, 3.93], [10.53, 4.18, 4.66], [8.34, 6.4, 1.61], [3.93, 10.42, 0.45], [2.68, 1.92, 5.27], [0.82, 2.92, 8.22], [4.38, 9.38, 7.32], [6.24, 3.76, 10.48], [7.8, 1.87, 3.39], [0.1, 0.06, 10.57], [7.8, 6.58, 6.63]], "Nb": [[4.78, 2.91, 2.16], [4.85, 6.6, 1.33], [8.9, 2.19, 8.69]], "O": [[9.65, 1.49, 10.84], [0.91, 1.43, 1.08], [10.51, 10.33, 5.83], [9.78, 3.79, 9.22], [3.72, 9.93, 2.47], [3.05, 6.24, 0.98], [7.2, 1.97, 9.76], [5.41, 3.62, 8.29], [7.64, 8.47, 1.91], [9.83, 1.65, 2.67], [6.45, 2.55, 1.31], [3.8, 1.42, 1.46], [0.42, 2.22, 4.87], [9.39, 4.55, 0.57], [10.49, 1.27, 8.15], [8.55, 8.54, 7.23], [2.06, 1.3, 7.18], [0.25, 4.09, 2.57], [0.19, 4.36, 6.68], [10.47, 6.62, 8.57], [0.79, 8.2, 5.99], [8.87, 0.86, 5.0], [5.02, 7.37, 2.96], [10.17, 9.94, 0.85], [0.77, 3.84, 10.98], [2.82, 8.69, 8.74], [2.93, 3.75, 1.95], [7.62, 6.81, 8.97], [0.82, 5.7, 4.57], [4.76, 0.33, 9.06], [0.22, 9.71, 3.29], [4.34, 6.05, 9.75], [4.24, 3.05, 10.49], [2.87, 3.66, 7.62], [8.05, 0.3, 8.04], [10.76, 9.49, 8.83], [6.51, 6.67, 0.24], [5.34, 4.8, 1.67], [4.59, 1.64, 6.57], [7.5, 11.15, 2.7], [9.49, 7.2, 11.11], [5.11, 5.01, 6.12], [6.46, 10.24, 5.86], [5.99, 9.29, 8.75], [0.77, 6.65, 0.19], [5.06, 7.28, 7.49], [3.73, 8.59, 5.08], [3.44, 5.43, 3.81], [1.65, 7.65, 2.79], [4.44, 8.21, 11.13], [2.8, 6.3, 6.38], [9.76, 6.55, 5.67], [6.5, 7.27, 5.03], [1.84, 5.99, 8.77], [8.17, 9.67, 10.19], [10.11, 7.26, 2.72], [1.87, 11.14, 4.66], [8.59, 9.1, 4.54], [1.7, 9.08, 0.22], [2.23, 1.56, 9.74], [5.21, 2.54, 3.87], [8.2, 3.03, 7.23], [6.17, 10.69, 0.33]], "Zr": [[0.8, 6.3, 6.86], [10.63, 5.43, 10.28], [2.39, 2.61, 0.33], [3.85, 5.38, 7.87], [5.84, 7.46, 9.56], [2.51, 7.36, 10.3], [10.83, 0.47, 4.21], [4.43, 6.61, 5.02], [6.66, 11.07, 9.52], [10.34, 8.18, 4.55], [0.2, 8.3, 1.36], [2.42, 9.33, 3.75], [8.08, 10.12, 1.06], [10.49, 2.86, 1.1], [3.87, 2.02, 8.52], [9.23, 8.2, 9.18], [8.36, 10.45, 6.32], [1.85, 5.49, 2.71]]}}, "density": {"method": "The volume that VASP's r²SCAN+rVV10 gave after the learned potential's quench.", "known_error": "It was 4% from the measured density (root mean square) in 45 oxide glasses and dense films.", "g_per_cm3": 6.76}, "thermal_conductivity": {"method": "Calculated by the harmonic theory of Allen and Feldman, in r²SCAN+rVV10 without spin, by our plane-wave PAW DFT code. That relaxed the cell's atoms again at its volume, to 0.003 eV/Å, and found its force constants by perturbation theory, at 500 eV and Γ. They were interpolated to 4×4×4 wavevectors, with the long-ranged forces of the Born charges. A mode's diffusivity sums its couplings to the others by the heat flux, and we gave that sum's delta function a Gaussian's standard deviation of 1 meV, which is four spacings of the lower half of the modes. The modes have Bose–Einstein statistics, and the structure is frozen at every temperature. Anharmonicity, the long free paths of sound waves, any electrons' heat and a film's interfaces are left out.", "known_error": "It usually reads low, and it failed its check on films. For about 55 bulk oxide glasses at room temperature, it gave a median 0.8 of the measured value, and 0.65 to 1.1 for eight in ten. About a quarter of those were measured as diffusivities, which we multiplied by our own heat capacities. For 19 oxide and nitride films the median was 0.8 too, but that range was 0.5 to 1.6, and it predicted the changes between one laboratory's films no better than assuming none. In–Zn and In–Ga–Zn oxides read 0.45 to 0.75, and no oxide of Hf or Zr could be checked. Other temperatures are nearly unchecked, and the cold values can be much lower still, as Si₃N₄'s was at 100 K.", "at_300_k_w_per_m_k": 0.739, "along_x_y_and_z_at_300_k_w_per_m_k": [0.734, 0.722, 0.76], "by_temperature_w_per_m_k": {"100 K": 0.364, "150 K": 0.508, "200 K": 0.613, "250 K": 0.687, "300 K": 0.739, "400 K": 0.803, "500 K": 0.838, "600 K": 0.858}}, "dielectric_response": {"method": "Perturbation theory in r²SCAN+rVV10 by our DFT code, on a shifted 2×2×2 mesh, with the ions' part from the harmonic modes at Γ. One soft mode can dominate that part in a cell.", "known_error": "These weren't themselves checked against measurements. In 356 oxide cells both constants were a median 2% above those of a method in VASP, whose static constant erred by about 25% against measured oxides. That one was 1.6 to 1.8 times too high for five of nine films with much La or Zr, and only 0.4 to 0.6 of the four highest measured constants, those of Nb₂O₅, SrTa₂O₆, LaLuO₃ and a bismuth borate.", "electronic_dielectric_constant": 4.99, "static_dielectric_constant": 25.7, "mean_born_charges_e": {"Bi": 4.28, "Nb": 5.66, "O": -2.65, "Zr": 5.22}}, "run_times": ["r²SCAN+rVV10 relaxation, perturbation theory with a field and Allen–Feldman sums in our DFT code (97 atoms): 668 s on 16 vCPUs (AMD EPYC)."]}